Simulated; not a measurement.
{"formula": "Cr2IrC", "space_group": "P6_3/mmc", "property": "plasma frequency and Fermi velocity", "method": {"name": "r²SCAN", "program": "The DFT code and BoltzTraP2 26.3.1", "known_error": "In our tests on 28 metals, its plasma frequencies missed the measured ones by 13% in the median and were mostly too high, most of all in the magnets Fe and FeSn, at 1.7 and 2.6 times the measured."}, "notes": ["BoltzTraP2 interpolated the bands from 525 irreducible k-points. The sums over the Fermi surface are at 300 K, without spin–orbit coupling, averaged over magnetic domains. The plasma frequency is Drude's, unscreened. All electrons are taken to have one mean free path λ, which isn't calculated. Correlations that make electrons heavier are left out.", "These are the figures of the magnetic order that is given, and can change much with that order.", "The remaining notes are on the crystal's structure and ground state.", "r²SCAN puts the magnetic metals Cr, Fe and Co too low in energy beside many of their compounds, so one that has been made can seem unstable, most of all where that element is among its competing phases.", "r²SCAN can give a metal moments that are too large, or that the real one lacks, and can choose the wrong order."], "caution": "The crystal's structure or ground state is in some doubt; see the notes after the results.", "values": {"plasma_frequency_eV": 3.71, "rms_fermi_velocity_1e5_m_per_s": 3.06, "resistivity_times_mean_free_path_1e-16_ohm_m2": 12.1, "lowest_plasma_frequency_eV": 2.59, "highest_plasma_frequency_eV": 4.16, "resistivity_times_mean_free_path_along_best_axis_1e-16_ohm_m2": 10.2, "resistivity_times_mean_free_path_along_worst_axis_1e-16_ohm_m2": 19.2}, "structure": {"cell": {"a": 2.791, "c": 13.106}, "sites": [["Cr", "4f", "1/3", "2/3", 0.588], ["Ir", "2c", "1/3", "2/3", 0.25], ["C", "2a", 0, 0, 0]], "relaxed_in": "r²SCAN", "starting_structure": "a calculated one, made by putting other elements into a structure from the Materials Project or the Crystallography Open Database and relaxing it with the learned potential PET-OMat"}, "ground_state": {"method": "r²SCAN", "program": "dft", "energy_above_hull_meV_per_atom": 63, "magnetic_order": "antiferromagnetic"}, "notes_on_the_results": {"notes": ["The plasma frequency is 4.16 eV in the ab plane and 2.59 along c, with a root mean square of 3.71. On their own k-mesh, these sums have 0.62 states per eV and atom at the Fermi level.", "The resistivity times λ is 10.2 × 10⁻¹⁶ Ω m² in the ab plane and 19.2 along c, with a harmonic mean of 12.1.", "The remaining notes are on the crystal's structure and ground state.", "In its magnetic order, a distortion shifts atoms by up to 0.04 Å, which is averaged out in the structure that is given."]}, "run_times": {"this_property": ["r²SCAN single point with band energies, 6 runs (16 atoms, 504 k-points, spin-polarised): from 25 s (bands at 90 k-points) to 50 s (bands at 320 k-points) on 16 vCPUs (AMD EPYC), summing to 3.6 min.", "BoltzTraP2, band interpolation and Boltzmann transport, 3 runs (16 atoms, 28 bands): from 6 s (90 irreducible k-points) to 7 s (525 irreducible k-points) on 4 vCPUs (Intel Xeon), summing to 19 s.", "Together these used 59 vCPU-minutes."]}}